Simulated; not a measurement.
{"material": "amorphous Zr₇₈La₂₂ oxide", "nominal_atomic_percent": {"La": 7.61, "O": 65.4, "Zr": 26.99}, "how_its_cells_were_made": "The learned potential PET-MAD-S 1.6 cooled 6 melts of about 103 atoms (starting temperature 3600 to 4400 K) at 80 to 97 K/ps, with its pressure corrected to DFT's, to 45% of their starting temperature, and then to 300 K in a few ps. VASP, in r²SCAN+rVV10 without spin, then relaxed each glass's atoms and volume at 0 K. Springs kept the hot anions from pairing. So fast a quench leaves more disorder than a real glass has, and the composition may really crystallise or unmix.", "cell": "Number 1 of 6. One cell's values scatter about the glass's.", "atoms_in_the_cell": {"La": 8, "O": 66, "Zr": 27}, "structure": {"method": "A learned potential's quench, last relaxed in r²SCAN+rVV10 by our DFT code.", "cubic_cell_side_angstrom": 10.827, "positions_angstrom": {"La": [[8.66, 6.73, 3.38], [8.93, 2.44, 4.2], [0.05, 4.48, 6.1], [2.89, 7.58, 7.02], [9.95, 8.35, 0.54], [9.88, 7.88, 7.12], [0.11, 4.3, 1.78], [4.04, 0.21, 6.8]], "O": [[7.45, 8.66, 1.84], [9.6, 4.77, 8.17], [6.26, 9.66, 10.18], [1.96, 7.38, 9.64], [5.87, 1.03, 8.74], [1.08, 9.36, 8.02], [6.31, 10.08, 4.0], [4.92, 7.82, 3.06], [3.29, 5.98, 5.28], [3.6, 3.56, 3.76], [0.92, 6.86, 1.39], [6.3, 7.05, 9.99], [3.74, 8.56, 0.45], [8.88, 0.05, 3.72], [6.92, 1.5, 5.35], [8.64, 6.43, 0.85], [6.19, 9.76, 6.71], [10.05, 4.51, 10.48], [5.46, 4.42, 5.34], [0.67, 0.66, 2.91], [6.99, 1.3, 0.47], [4.89, 2.32, 6.37], [8.0, 8.45, 5.34], [8.44, 4.33, 2.8], [4.53, 5.74, 0.51], [1.55, 0.47, 5.47], [10.44, 2.27, 7.02], [2.04, 2.75, 1.99], [6.31, 4.38, 7.96], [8.12, 2.46, 9.11], [4.43, 2.87, 0.14], [3.19, 0.59, 10.57], [10.41, 8.43, 3.05], [7.8, 6.77, 7.97], [2.24, 3.23, 5.92], [9.01, 10.58, 0.69], [0.61, 2.27, 10.63], [6.92, 4.4, 10.62], [3.82, 5.65, 8.19], [8.05, 3.67, 6.09], [9.33, 2.31, 1.57], [1.22, 3.72, 8.57], [8.14, 0.72, 7.35], [2.15, 0.89, 8.35], [9.06, 6.08, 5.67], [5.31, 10.35, 1.63], [0.1, 5.74, 3.76], [8.28, 9.26, 8.61], [10.01, 10.15, 6.0], [2.96, 5.86, 2.56], [0.94, 6.26, 7.35], [6.56, 6.4, 4.45], [5.58, 4.13, 2.54], [3.93, 3.21, 8.56], [3.99, 9.17, 5.24], [4.0, 9.28, 8.47], [3.96, 0.98, 3.98], [10.05, 7.04, 9.45], [0.28, 3.13, 4.05], [6.83, 1.89, 2.9], [2.18, 9.18, 3.09], [10.1, 0.68, 9.16], [1.01, 8.17, 5.25], [2.17, 4.71, 0.03], [0.87, 9.98, 0.25], [5.6, 7.21, 6.79]], "Zr": [[0.74, 5.62, 9.25], [5.19, 0.65, 10.6], [3.6, 3.96, 1.65], [2.48, 2.47, 9.76], [10.76, 0.83, 1.02], [8.38, 5.73, 9.79], [7.39, 3.28, 1.41], [0.4, 0.44, 7.29], [5.38, 2.49, 4.25], [5.78, 8.18, 0.79], [10.08, 2.88, 9.02], [7.4, 10.7, 2.22], [1.39, 7.16, 3.5], [2.31, 9.67, 9.66], [6.91, 2.39, 7.31], [5.05, 4.68, 9.58], [4.68, 5.68, 3.86], [5.94, 8.32, 5.07], [0.3, 9.93, 4.22], [6.44, 8.38, 8.36], [7.88, 10.48, 5.65], [8.1, 0.32, 9.44], [3.81, 4.15, 6.68], [2.77, 6.8, 0.56], [1.99, 2.14, 4.09], [7.23, 5.55, 6.38], [4.03, 9.81, 3.26]]}}, "density": {"method": "The volume that VASP's r²SCAN+rVV10 gave after the learned potential's quench.", "known_error": "It was 4% from the measured density (root mean square) in 45 oxide glasses and dense films.", "g_per_cm3": 6.06}, "thermal_conductivity": {"method": "Calculated by the harmonic theory of Allen and Feldman, in r²SCAN+rVV10 without spin, by our plane-wave PAW DFT code. That relaxed the cell's atoms again at its volume, to 0.003 eV/Å, and found its force constants by perturbation theory, at 500 eV and Γ. They were interpolated to 4×4×4 wavevectors, with the long-ranged forces of the Born charges. A mode's diffusivity sums its couplings to the others by the heat flux, and we gave that sum's delta function a Gaussian's standard deviation of 1.1 meV, which is four spacings of the lower half of the modes. The modes have Bose–Einstein statistics, and the structure is frozen at every temperature. Anharmonicity, the long free paths of sound waves, any electrons' heat and a film's interfaces are left out.", "known_error": "It usually reads low, and it failed its check on films. For about 55 bulk oxide glasses at room temperature, it gave a median 0.8 of the measured value, and 0.65 to 1.1 for eight in ten. About a quarter of those were measured as diffusivities, which we multiplied by our own heat capacities. For 19 oxide and nitride films the median was 0.8 too, but that range was 0.5 to 1.6, and it predicted the changes between one laboratory's films no better than assuming none. In–Zn and In–Ga–Zn oxides read 0.45 to 0.75, and no oxide of Hf or Zr could be checked. Other temperatures are nearly unchecked, and the cold values can be much lower still, as Si₃N₄'s was at 100 K.", "at_300_k_w_per_m_k": 0.975, "along_x_y_and_z_at_300_k_w_per_m_k": [0.939, 1.03, 0.953], "by_temperature_w_per_m_k": {"100 K": 0.469, "150 K": 0.67, "200 K": 0.812, "250 K": 0.909, "300 K": 0.975, "400 K": 1.05, "500 K": 1.1, "600 K": 1.12}}, "dielectric_response": {"method": "Perturbation theory in r²SCAN+rVV10 by our DFT code, on a shifted 2×2×2 mesh, with the ions' part from the harmonic modes at Γ. One soft mode can dominate that part in a cell.", "known_error": "These weren't themselves checked against measurements. In 356 oxide cells both constants were a median 2% above those of a method in VASP, whose static constant erred by about 25% against measured oxides. That one was 1.6 to 1.8 times too high for five of nine films with much La or Zr, and only 0.4 to 0.6 of the four highest measured constants, those of Nb₂O₅, SrTa₂O₆, LaLuO₃ and a bismuth borate.", "electronic_dielectric_constant": 4.86, "static_dielectric_constant": 26.5, "mean_born_charges_e": {"La": 4.35, "O": -2.62, "Zr": 5.11}}, "run_times": ["r²SCAN+rVV10 relaxation, perturbation theory with a field and Allen–Feldman sums in our DFT code (101 atoms): 563 s on 16 vCPUs (AMD EPYC)."]}